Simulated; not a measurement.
{"formula": "Co(BF4)2", "space_group": "C2/c", "property": "electronic permittivity and Born charges", "method": {"name": "HSE06 perturbation theory, with the ions held, on the structure from r²SCAN+U+rVV10 (U = 2.3 eV on Co), in its magnetic order", "program": "dft", "known_error": "In our tests of HSE06 on 15 magnetic insulators, beside four in which it gave no value or didn't finish, the electronic permittivity was typically 6% from the measured one, and no crystal's mean error was much over 10%, except in two compounds of Eu, whose values were 20 and 51% too high, but no tested crystal was made of layers or chains."}, "notes": ["The indices and the reflectance, at normal incidence, hold well below the gap and above the vibrations, and the polarisability is by Clausius and Mossotti's relation. A single permittivity is a mean over directions, and the single index and the reflectance follow from the mean electronic permittivity. The principal indices are listed lowest first, and the birefringence is their spread.", "Tensors have x along a and y in the plane of a and b, and a Born tensor is that of the atom at its site's listed position, with a row for each direction of the field. An element's sites are numbered in the structure's order.", "The structure's stability wasn't tested in HSE06.", "The remaining notes are on the crystal's structure and ground state.", "In our tests on five chlorides and bromides, the gap in r²SCAN with a U was up to 1.5 eV too narrow. We have tested no fluoride, whose gap may be several eV too narrow.", "r²SCAN+U+rVV10 can choose the wrong magnetic order, or give one to a crystal that really has none."], "caution": "The crystal's structure or ground state is in some doubt; see the notes after the results.", "structure": {"cell": {"a": 12.194, "b": 6.356, "c": 8.744, "beta": 132.51}, "sites": [["Co", "4e", 0, 0.0322, 0.25], ["B", "8f", 0.0896, 0.2585, 0.0351], ["F", "8f", 0.0599, 0.2053, 0.6436], ["F", "8f", 0.1064, 0.2345, 0.2125], ["F", "8f", 0.1303, 0.451, 0.0272], ["F", "8f", 0.1713, 0.0948, 0.0366]], "relaxed_in": "r²SCAN+U+rVV10 (U = 2.3 eV on Co)", "starting_structure": "a calculated one from the Alexandria database"}, "values": {"electronic_permittivity": 1.91, "refractive_index": 1.38, "principal_refractive_indices": [1.354, 1.384, 1.402], "birefringence": 0.047, "reflectance_below_the_gap": 0.026, "electronic_polarisability_Å3_per_formula_unit": 6.91, "electronic_permittivity_tensor": [[1.9, 0, -0.07], [0, 1.92, 0], [-0.07, 0, 1.9]], "born_charges_e": [{"site": "Co", "mean": 2.14, "tensor": [[2.14, 0, -0.3], [0, 2.15, 0], [-0.39, 0, 2.15]]}, {"site": "B", "mean": 2.3, "tensor": [[2.23, 0.05, -0.31], [0.14, 2.39, -0.02], [-0.19, 0.28, 2.28]]}, {"site": "F1", "mean": -0.83, "tensor": [[-0.76, -0.05, -0.09], [-0.05, -0.72, 0.21], [-0.14, 0.25, -1.02]]}, {"site": "F2", "mean": -0.91, "tensor": [[-1.07, -0.3, 0.51], [-0.33, -0.69, 0.17], [0.49, 0.13, -0.98]]}, {"site": "F3", "mean": -0.79, "tensor": [[-0.67, -0.23, 0.03], [-0.24, -1.15, 0.03], [-0.01, -0.06, -0.53]]}, {"site": "F4", "mean": -0.84, "tensor": [[-0.8, 0.29, 0.01], [0.26, -0.9, -0.14], [0.04, -0.26, -0.82]]}]}, "ground_state": {"method": "r²SCAN+U+rVV10", "program": "dft", "energy_above_hull_meV_per_atom": 11, "magnetic_order": "ferromagnetic", "kind_of_order_is_decided_in_this_method": false}, "notes_on_the_results": {"notes": ["The remaining notes are on the crystal's structure and ground state.", "Started from a learned potential's guess instead, DFT relaxes the crystal into another form, with space group C2/c and 10.73 Å³ per atom, which is 33 meV per atom lower, and which the energy above the hull doesn't count.", "The magnetic order is undecided, since the lowest states are too close to rank with confidence.", "The gap depends on the order: in r²SCAN+U+rVV10 and on the same k-points, another state, with opposed spins and no net moment, has a gap that is 0.06 eV wider."]}, "run_times": {"this_property": ["HSE06 single point (22 atoms, 16 k-points, spin-polarised): 90 s on 16 vCPUs (AMD EPYC).", "HSE06 DFPT permittivity and Born charges with their ground state (22 atoms, 16 k-points, further k-points of its own for the field's response, spin-polarised): 5.1 min on 16 vCPUs (AMD EPYC).", "Together these used 1.8 vCPU-hours."]}}